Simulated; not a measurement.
{"formula": "Rb2Pd3Se4", "space_group": "Fddd", "property": "spin–orbit splittings at the band edges", "method": {"name": "r²SCAN with spin–orbit coupling", "program": "dft", "known_error": "In our tests on 11 semiconductors with no atom heavier than tellurium, r²SCAN's split-off energies were typically 5% under the measured ones (in Carrier and Wei, arXiv:cond-mat/0403409), while its gaps are usually too narrow, and its spin splittings have had only one test against measurement (Sakano et al., arXiv:1205.3005)."}, "notes": ["The bands, and so the gap, were made self-consistent with spin–orbit coupling, with no atom moved.", "The crystal has an inversion, which with time reversal keeps every level twofold, so no band's spins are split.", "Coordinates of k are in the reciprocal axes of the conventional cell."], "caution": "The crystal's structure or ground state is in some doubt; see the notes after the results.", "values": {"r²SCAN_gap_without_the_coupling_eV": 1.06, "r²SCAN_gap_with_the_coupling_eV": 1.05, "valence_top_at": "near k = (0.67, 0, 0)", "conduction_bottom_at": "near k = (0.25, 0.65, 0)", "valence_spin_splitting_meV": 0, "valence_spin_splitting_coefficient_α_eV_Å": 0, "conduction_spin_splitting_meV": 0, "conduction_spin_splitting_coefficient_α_eV_Å": 0}, "structure": {"origin_choice": 2, "cell": {"a": 6.36, "b": 11.051, "c": 26.861}, "sites": [["Rb", "16g", 0.125, 0.125, 0.5502], ["Pd", "8a", 0.125, 0.125, 0.125], ["Pd", "16g", 0.125, 0.125, 0.3746], ["Se", "32h", 0.1217, 0.2914, 0.0637]], "relaxed_in": "r²SCAN+rVV10", "starting_structure": "a calculated one from the Materials Project"}, "ground_state": {"method": "r²SCAN+rVV10", "program": "dft", "energy_above_hull_meV_per_atom": 0, "magnetic_order": "none"}, "notes_on_the_results": {"notes": ["Without the coupling, neither edge is a threefold level that lies clear of the other bands, so no split-off energy is given.", "The remaining notes are on the crystal's structure and ground state.", "At its size, the gap in r²SCAN+rVV10 is typically 20 to 40% too narrow, by our tests, and can be under half the real one."]}, "run_times": {"this_property": ["r²SCAN single point, 2 runs (18 atoms): 17 s (20 k-points) and 32 s (96 k-points) on 4 vCPUs (AMD EPYC).", "r²SCAN single point with band energies, 3 runs (18 atoms, 20 k-points): from 12 s (bands at 34 k-points) to 15 s (bands at 43 k-points) on 16 vCPUs (AMD EPYC), summing to 40 s.", "r²SCAN+SOC single point with band energies (18 atoms, 20 k-points, with a search for the band edges over many further k-points): 38 s on 16 vCPUs (AMD EPYC).", "Together these used 24 vCPU-minutes."]}}